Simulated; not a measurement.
{"defect": "Si in place of Hf", "place": "3.6 Å into the amorphous HfO₂ from interface 1, the upper (001) face of Si under HfO₂", "stack": "HfO₂ on Si(001)", "series": ["Si on the Hf site of amorphous HfO₂ in a stack of HfO₂ on Si(001), by its depth at interface 1, the upper (001) face of Si under HfO₂"], "model": "The clean cell has 237 atoms and is 10.9 × 10.9 Å in the plane. It repeats 17 Å of Si and 14 Å of amorphous HfO₂, with no vacuum. The cell is a periodic stack of 17 Å of Si(001), at its own r²SCAN lattice in the plane, and 14 Å of amorphous HfO₂, of about 10.0 g/cm³. The channel's two faces have 24 Si–O and 4 Si–H bonds, and 2 Si–Si between their own atoms. The film has just enough oxygen to close every shell. The learned potentials NEP89 and PET-MAD melted the film and cooled it over about 160 ps, with restraints that kept the faces' chosen bonds, the layers and a small dipole, and kept it from crystallising. It was chosen from several such quenches for a clean gap and a weak field in the channel, in r²SCAN. r²SCAN made and undid 24 defects in it, to let it settle, and relaxed its atoms and its period. A real interface has many local structures, and this is only one model.", "method": "Plane-wave PAW DFT in our DFT code, with waves that fade out about a cutoff of 510 eV and end at 561, the one k-point (¼, ¼, ¼) and 0.01 eV of Gaussian smearing. The meta-GGA r²SCAN and the screened hybrid HSE06 each relaxed all the atoms, at a fixed lattice. The learned potential PET-MAD, which knows no charge, relaxed 86 starts near this site and proposed 24 forms. Rough neutral single points, and then the relaxed states' orbitals, suggested which charges could be stable with the Fermi level between about -1.6 and 2.7 eV on HSE06's scale below. No charge past ±4 was tried, nor past ±2 in a cell that differs from the clean one only by an O atom or an added H. r²SCAN relaxed the likeliest forms, and some that were built by rule, with the charge 0, −1 or −2. In each charge that it held, it also relaxed any new form among the lowest two that another learned potential found from those forms and 32 or more distortions. That search had two rounds, whose starts and forms are counted together, repeats included. The second had more and other distortions, and handed up to twice as many forms to r²SCAN. HSE06 relaxed the lowest of them and further starts, with the charge 0 or −1. Each charge's lowest state was then solved again, in every functional, with a free spin and a search for lower electronic states. A charge counts only if it stays at the defect. Its periodic images are removed by this study's own solution of Komsa and Pasquarello's model, with a Gaussian charge and a fitted dipole between layers of calculated permittivity, lined up at the far atoms. As a check, HSE06 relaxed each state again in a cell of twice the area, without that search. A layer's band edges are calculated apart, in the same functional on a k-mesh, and lined up by the potential at its inner atoms. They are the bulk material's, and lack a thin layer's confinement, though a monolayer's are those of the lone sheet. A crystal's have r²SCAN's shift from spin–orbit coupling, which nothing else has, and a glass's lie in the tails of its bands. No energy has vibrations or temperature.", "known_errors": "Against 10 measured levels of dangling bonds at Si and SiC under SiO₂, HSE06 was 0.58 eV off on average (28% of the gap). That failed our check, as it did no better between like cases than predicting no change. On Si its +1/0 levels were on average 0.31 eV too low (28%), and its 0/−1 levels 0.13 eV too high (12%). On SiC those of a C adatom over a second-layer C, which may not be the measured centre, were 2.01 eV too high (62%). Against 46 measured levels of main-group defects in bulk crystals, placed in the middle of such stacks' channels, HSE06 gave a value for 43, and was 0.13 eV off on average (7% of the gap). That missed our marks, but beat predicting no change between like cases. Against 24 measured levels of transition metals placed likewise, HSE06 was 0.18 eV off on average (13% of the gap). That passed our check. Against 9 measured levels in insulators, which are less surely assigned, HSE06 gave a value for 7, and was 0.54 eV off on average (8% of the insulator's calculated gap), mostly too low. That missed our marks, but beat predicting no change between like cases. Against 36 measured valence offsets at insulators, HSE06 was 0.73 eV off on average (36% of their size), mostly too low. That missed our marks, but beat predicting no change between like cases. HSE06's isotropic hyperfine couplings were a median of 22% from 9 measured ones. That missed our marks, but beat predicting no change between like cases. This stack's HSE06 barrier for holes from Si into amorphous HfO₂, as a mean over its interfaces, is 0.20 eV (8%) under the median of 6 laboratories' measurements, which span 0.6 eV. This stack's HSE06 barrier for electrons from the valence edge of Si into amorphous HfO₂, as a mean over its interfaces, is 0.07 eV (2%) under one laboratory's measurement. A 4×4 k-mesh moved r²SCAN's formation energies of seven defects by up to 0.03 eV (about 1%) in a stack on Si that is 12 Å wide, and a Si vacancy's by 0.18 eV (about 5%) in one of 11 Å. The search for forms had one round unless the method says two, and it can miss a lower one, above all in a glass. After one round, a harder search put some charge over 0.1 eV lower in r²SCAN in 18 of 70 random defects, by 0.55 eV on average (19% of those formation energies) and up to 1.3. After two, a third round did so in 8 of 50 others, by 0.47 eV on average (23% of those formation energies) and up to 1.0. A state with fewer than two unpaired electrons had our DFT code's light search for lower electronic states, and its standard one lowered none of 180 such states. In 139 defects, VASP's r²SCAN levels on the same structures differed by 0.02 eV on average (0.8% of the first layer's HSE06 gap).", "notes": ["In HSE06 these atoms have left their sites in the clean stack, by up to 1.7 Å: in charge 0, O173. The energies and levels of such a charge include that rearrangement.", "In HSE06's charge 0 the stack has rebonded well beyond the defect, and an atom over 5 Å away has moved by over 1 Å. Its energy and levels include that rearrangement.", "In HSE06's charge 0 the atoms that have moved or rebonded reach nearly or right across the cell, so that form may need its own periodic images. A cell of twice the area gave no check of it.", "None of the other charges that were tried gave HSE06 a deep level in that range. This cell can't show a shallow level.", "The defect may have further levels in its own layer's wider gap, since a charge whose orbital lies in the bands of Si can't be kept on it here."], "conventions": "Edges, levels and orbitals count from each functional's own valence edge of Si, where that layer comes nearest to the defect. A formation energy has the Fermi level there, and exchanges atoms with Si and hcp Hf. A solid element has its r²SCAN structure, a dense k-mesh, and no spin unless it's Cr, Mn, Fe, Co or Ni. A hybrid's energy for a metal is a doubtful zero, as the program often warned there of an unstable state, and its search lowered Co and Ni by 0.1 to 0.3 eV an atom. Atoms keep their numbers in the clean stack. The near atoms' places count from the defect's centre, with z across the layers. Each is at its periodic image nearest that, so a bond may cross the cell's edge. An IAO charge is an atom's charge in our DFT code's intrinsic atomic orbitals.", "the_site_in_the_clean_stack_in_HSE06": {"atoms": [{"atom": "Hf142", "bonds_angstrom": ["O 2.045", "O 2.089", "O 2.133", "O 2.160", "O 2.192", "O 2.289", "O 2.298", "O 2.633"], "iao_charge": 1.51}]}, "band_edges_eV": {"HSE06": {"Si": {"valence": 0.0, "conduction": 1.13}, "amorphous HfO₂": {"valence": -2.3, "conduction": 3.26}}, "HISS": {"Si": {"valence": 0.0, "conduction": 1.41}, "amorphous HfO₂": {"valence": -2.62, "conduction": 3.74}}, "TASK": {"Si": {"valence": 0.0, "conduction": 1.0}, "amorphous HfO₂": {"valence": -2.02, "conduction": 3.29}}, "r²SCAN": {"Si": {"valence": 0.0, "conduction": 0.76}, "amorphous HfO₂": {"valence": -1.79, "conduction": 2.66}}, "G₀W₀ from HSE06, in the bulk crystal, on HSE06's scale, with no like correction to the defect's levels": {"known_error": "G₀W₀'s edges aren't shown to be better than the hybrids'. It has no vertex terms or vibrations, its gap of Si is 1.41 eV, or 26% over the 1.12 measured at room temperature, and a start from r²SCAN made seven crystals' gaps 6 to 15% narrower.", "Si": {"valence": -0.55, "conduction": 0.86}}}, "lowest held charges as the Fermi level rises through the gap of Si": {"HSE06": ["0"], "HISS": ["0"], "TASK": ["0"], "r²SCAN": ["0"]}, "charge_states": [{"charge": "0", "formation_energy_eV": {"HSE06": 1.39, "HISS": 1.38, "r²SCAN": 1.62}, "in_HSE06": {"net_spin_moment_mu_B": 0, "atoms": [{"atom": "Si238", "bonds_angstrom": {"O195": 1.582, "O173": 1.625, "O203": 1.629, "O191": 1.644}, "bond_angles_degrees": [102.7, 104.9, 109.9, 111.3, 112.8, 114.4], "iao_charge": 1.69}, {"atom": "O112", "bonds_angstrom": {"Si101": 1.617, "Hf224": 2.002}, "bond_angles_degrees": [159.8], "iao_charge": -0.86, "iao_charge_in_the_clean_stack": -0.88}, {"atom": "Hf154", "bonds_angstrom": {"O191": 2.008, "O114": 2.02, "O192": 2.039, "O115": 2.079, "O132": 2.264, "O193": 2.481}, "iao_charge": 1.61, "iao_charge_in_the_clean_stack": 1.58}, {"atom": "O114", "bonds_angstrom": {"Si103": 1.614, "Hf154": 2.02}, "bond_angles_degrees": [161.6], "iao_charge": -0.84, "iao_charge_in_the_clean_stack": -0.88}, {"atom": "Hf163", "bonds_angstrom": {"O201": 1.956, "O199": 1.987, "O177": 2.011, "O214": 2.107, "O191": 2.164, "O219": 2.351}, "iao_charge": 1.55, "iao_charge_in_the_clean_stack": 1.58}, {"atom": "O123", "bonds_angstrom": {"Si5": 1.622, "Hf169": 2.042}, "bond_angles_degrees": [139.2], "iao_charge": -0.86, "iao_charge_in_the_clean_stack": -0.88}, {"atom": "Hf211", "bonds_angstrom": {"O184": 1.991, "O181": 1.995, "O131": 2.059, "O175": 2.063, "O202": 2.068}, "iao_charge": 1.57, "iao_charge_in_the_clean_stack": 1.56}, {"atom": "O128", "bonds_angstrom": {"Hf136": 2.009, "Hf220": 2.014, "Hf217": 2.27}, "bond_angles_degrees": [99.0, 127.7, 132.1], "iao_charge": -0.73, "iao_charge_in_the_clean_stack": -0.74}], "new_bonds_angstrom": {"O115–Hf236": 2.67, "O118–Hf143": 2.48, "O128–Hf217": 2.27, "Hf135–O150": 2.57, "Hf148–O226": 2.64, "Hf154–O193": 2.48, "Hf163–O219": 2.35, "O173–Hf205": 2.5, "O173–Si238": 1.63, "O178–Hf220": 2.24, "O191–Si238": 1.64, "O195–Si238": 1.58, "O197–Hf215": 2.73, "O203–Si238": 1.63, "Hf223–O237": 2.14}, "broken_bonds_angstrom": {"O112–Hf154": 3.43, "O114–Hf163": 3.76, "O123–Hf211": 3.13, "O128–Hf215": 3.27, "Hf135–O237": 3.24, "Hf136–O214": 3.54, "Hf143–O158": 3.08, "Hf154–O173": 3.07, "Hf163–O195": 3.78, "Hf205–O237": 3.4, "Hf220–O221": 3.51}, "largest_move_of_a_host_atom_angstrom": {"within 5 Å": 1.73, "beyond": 1.04}, "included_correction_for_periodic_images_eV": 0.0, "near_atoms_angstrom": {"Si238": [0.0, 0.0, 0.0], "O195": [0.95, -0.52, -1.15], "O173": [-0.18, 1.62, 0.04], "O203": [0.4, -0.59, 1.47], "O191": [-1.44, -0.71, -0.37], "O234": [-1.39, 1.04, 2.47], "Hf154": [-2.68, 0.52, -1.35], "O157": [2.26, 1.79, -1.02], "O115": [-1.17, 1.36, -2.51], "Hf146": [1.87, -2.27, -1.03], "O172": [1.9, 1.67, 1.82], "O199": [0.08, -3.12, -0.4], "Hf130": [2.46, -0.3, 2.09], "Hf236": [0.75, 2.85, -1.39], "O149": [2.61, -1.83, 0.75], "Hf163": [-1.83, -2.8, 0.05], "Hf205": [0.13, 2.4, 2.39], "O201": [-1.98, -2.24, 1.92], "O193": [-3.6, 0.39, 0.95], "O132": [-2.83, 2.57, -0.39], "O114": [-2.91, -0.75, -2.91], "O214": [-3.72, -2.03, -0.46], "O192": [-4.7, 0.77, -1.31], "O219": [-1.23, -4.77, 1.18], "O177": [-2.68, -4.34, -0.91], "Hf136": [-3.65, -2.88, 2.98], "Si103": [-3.58, -1.64, -4.07], "Hf224": [-4.74, 2.88, -1.19], "O112": [-3.95, 3.25, -3.0], "O128": [-2.31, -4.12, 3.82], "Hf220": [-1.36, 5.14, 3.11], "Si101": [-3.2, 4.05, -4.19], "Hf217": [-1.1, -3.78, 5.7], "O184": [5.18, 2.47, 5.89], "O202": [3.74, 1.36, 8.05], "O175": [3.46, 4.05, 7.66], "O131": [-4.31, 4.2, 7.19], "O181": [-4.33, 1.69, 8.6], "Hf211": [5.14, 2.87, 7.84], "Hf169": [-2.99, 4.98, 8.4], "O123": [-3.91, 4.15, 10.03], "Si5": [-3.53, 3.28, 11.34]}}, "higher_forms_without_the_electronic_search": {"r²SCAN": [{"eV_higher": 0.52, "net_spin_moment_mu_B": 0, "new_bonds_angstrom": {"O118–Hf143": 2.5, "O128–Hf217": 2.27, "O131–Hf215": 2.69, "Hf135–O150": 2.63, "O144–Hf146": 2.76, "O157–Si238": 1.94, "Hf163–O219": 2.5, "Hf170–O172": 2.48, "O173–Si238": 1.66, "O178–Hf220": 2.27, "O191–Si238": 1.82, "O195–Si238": 1.6, "O203–Hf205": 2.54, "O203–Si238": 1.66, "Hf223–O237": 2.14}, "broken_bonds_angstrom": {"O112–Hf154": 3.44, "O114–Hf163": 3.21, "O123–Hf211": 3.14, "O128–Hf215": 3.21, "Hf135–O237": 3.15, "Hf136–O214": 3.33, "Hf143–O158": 2.97, "Hf163–O195": 3.75, "Hf205–O237": 3.41, "Hf220–O221": 3.49}}, {"eV_higher": 0.74, "net_spin_moment_mu_B": 0, "new_bonds_angstrom": {"O128–Hf217": 2.61, "O157–Si238": 1.62, "Hf166–O173": 2.29, "O191–Si238": 1.64, "O195–Si238": 1.63, "O203–Si238": 1.63, "Hf223–O237": 2.2}, "broken_bonds_angstrom": {"O123–Hf211": 2.91, "O128–Hf215": 2.89, "Hf135–O237": 3.03, "O157–Hf168": 2.94, "Hf166–O177": 2.86}}, {"eV_higher": 1.03, "net_spin_moment_mu_B": 0, "new_bonds_angstrom": {"O128–Hf217": 2.44, "O157–Si238": 1.83, "O173–Si238": 1.71, "O191–Si238": 1.82, "O195–Si238": 1.62, "O203–Si238": 1.68, "Hf223–O237": 2.16}, "broken_bonds_angstrom": {"O123–Hf211": 3.06, "Hf135–O237": 2.98, "Hf163–O195": 3.19, "Hf205–O237": 2.92}}, {"eV_higher": 1.16, "net_spin_moment_mu_B": 0, "new_bonds_angstrom": {"O128–Hf217": 2.46, "O173–Si238": 1.64, "O191–Si238": 1.66, "O195–Si238": 1.63, "O203–Si238": 1.62, "Hf223–O237": 2.15}, "broken_bonds_angstrom": {"O123–Hf211": 3.05, "Hf135–O237": 3.02, "O186–Hf220": 2.97, "Hf205–O237": 2.92}}, {"eV_higher": 1.74, "net_spin_moment_mu_B": 0, "new_bonds_angstrom": {"Hf129–O234": 2.57, "O157–Si238": 1.87, "O173–Si238": 1.81, "O178–Si238": 1.8, "O191–Si238": 1.81, "O195–Si238": 1.8, "O203–Si238": 1.78}, "broken_bonds_angstrom": {"Hf166–O178": 3.46, "Hf206–O237": 2.86}}, {"eV_higher": 2.09, "net_spin_moment_mu_B": 0, "new_bonds_angstrom": {"O115–Si238": 1.68, "O128–Hf217": 2.4, "Hf148–O221": 2.67, "O157–Si238": 1.6, "Hf166–O173": 2.3, "O191–Si238": 1.65, "O195–Si238": 1.6, "Hf215–O225": 2.7, "Hf223–O237": 2.18}, "broken_bonds_angstrom": {"O105–Hf138": 3.1, "O109–Hf138": 3.04, "O114–Hf163": 3.34, "Hf135–O237": 2.97, "O157–Hf168": 3.24, "Hf166–O177": 3.21, "Hf205–O237": 2.83}}, {"eV_higher": 2.15, "net_spin_moment_mu_B": 0, "new_bonds_angstrom": {"O157–Si238": 1.7, "Hf166–O173": 2.27, "O178–Si238": 1.84, "O191–Si238": 1.66, "O203–Si238": 1.71, "O234–Si238": 1.89}}]}}], "to_add_to_HSE06's_formation_energies_eV": {"with Hf from amorphous HfO₂ that is in equilibrium with the element O": -10.39}, "charges_tried_and_not_held": {"HSE06": {"−1": "an electron lay in the stack's own empty states, wholly or in part"}, "r²SCAN": {"−1": "an electron lay in the stack's own empty states, wholly or in part", "−2": "an electron lay in the stack's own empty states, wholly or in part"}}, "agreement_of_the_functionals": {"formation_energies_of_one_sign": "1 of 1"}, "run_times": ["r²SCAN relaxation in our DFT code (237 atoms): 120 s on 16 vCPUs (AMD EPYC).", "search of the defect's forms with the learned potential PET-MAD, 2 runs (237 atoms): 639 to 747 s each on 16 vCPUs (AMD EPYC).", "r²SCAN single point with a search for lower states in our DFT code (237 atoms): 243 s on 16 vCPUs (AMD EPYC).", "r²SCAN rough single points on the proposed forms in our DFT code, 7 runs (237 atoms): 50 to 255 s each on 16 vCPUs (AMD EPYC 9755).", "r²SCAN relaxation in our DFT code, 15 runs (237 atoms): 13 to 32 s each on one H100.", "relaxations with a learned potential, and not DFT, 2 runs (237 atoms): 9 to 17 s each on one shared H100.", "r²SCAN single point with a search for lower states in our DFT code (237 atoms): 18 s on one H100.", "HSE06 relaxation in our DFT code (237 atoms): 712 s on 16 vCPUs (AMD EPYC).", "HSE06 single point with a search for lower states in our DFT code (237 atoms): 1,194 s on 32 vCPUs (AMD EPYC).", "HSE06 relaxation in our DFT code, 3 runs (237 to 474 atoms): 22 to 89 s each on one H100.", "HSE06 single point with a search for lower states in our DFT code (237 atoms): 60 s on one H100.", "HISS single point with a search for lower states in our DFT code (237 atoms): 85 s on one H100.", "HISS single point with a search for lower states in our DFT code (237 atoms): 1,365 s on 32 vCPUs (AMD EPYC).", "TASK single point with a search for lower states in our DFT code (237 atoms): 19 s on one H100.", "TASK single point with a search for lower states in our DFT code (237 atoms): 240 s on 16 vCPUs (AMD EPYC).", "HSE06 relaxation in our DFT code (474 atoms): 61 s on one H200."]}